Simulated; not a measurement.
{"material": "A free film of α (corundum, R-3c) Ga2O3 with (10-10) faces, 3 layers of cations thick, at its crystal's own lattice, bare", "series": ["A free film of α (corundum, R-3c) Ga2O3 with (10-10) faces, at its crystal's own lattice, bare. What changes is the thickness."], "method": "Plane-wave PAW DFT in VASP 6.6.1, with static nuclei and a 600 eV cutoff, on a neutral periodic film of Ga12O18 with 14 Å of vacuum and a dipole correction. It was cut from the crystal's r²SCAN+rVV10 structure (indexed on a cell of 4.991, 4.991 and 13.437 Å at 90.0°, 90.0° and 120.0°), with a face of 4.991 × 13.437 Å at 90.0°. Energies are on a 3×1 k-mesh that is shifted off Γ. Levels are on a 4×2 one with Γ, which can miss a band's edge, and so are HSE06's energies, as differences from r²SCAN+rVV10's. One-shot HSE06 is HSE06's energy and levels on r²SCAN+rVV10's orbitals, without self-consistency. There is no vibrational energy, substrate or electrode. The learned potential PET-MAD, with an electrostatic term of ours, relaxed 1108 arrangements of a face on 3 cuts of the crystal, with the inside held, and then 66 whole films. It also relaxed 10 starts made from the forms that like films take at another thickness or strain, in a smaller cell or in a like compound. With steps from PET-MAD, r²SCAN+rVV10 relaxed 11 structures, and this is the lowest. The others ended +0.16, +0.86, +1.25, +1.36, +1.46, +1.47, +2.15, +2.15, +3.22 and +3.93 eV from it. One that only DFT keeps may have little or no barrier against leaving its phase. No larger cell was searched, and no other phase unless this film or a like one fell into it. Every atom was free, with no symmetry. The other functionals' values are single points on that structure and on its crystal's. By our own marks, a film keeps its phase if at most a twentieth of its middle layers' bonds break, as few are new, and as vectors they lie within 0.35 Å of the crystal's on average. A bond that moves by over 1.2 Å counts as broken.", "known_errors": ["r²SCAN+rVV10's bare surface energies, as means over Wulff shapes, against 17 measured on oxides, nearly all by calorimetry on powders: 28% off on average (our mark is 25%), and 7 are too large in size; the changes between them are 79% off (mark 50%), and 37 of 49 go the right way. This missed our marks. The measurements disagree too: monoclinic ZrO2 has 3.45 J/m² by its heat of solution (Radha et al., 2009), and 1.93 by that of adsorbing water (Drazin and Castro, 2015).", "r²SCAN+rVV10's shifts of the outer atoms, against 18 from diffraction on TiO2, Al2O3, MgO and ZnO: 64% off on average (our mark is 40%), and 12 are too large in size; 16 of 18 have the right sign. This missed our marks.", "The crystals' ionisation energies in HSE06, one-shot or self-consistent, against 9 from photoemission on oxides and GaN: 7% off on average (our mark is 10%), and 3 are too large in size; the changes between them are 71% off (mark 50%), and 24 of 27 go the right way. This missed our marks.", "A search with twice the effort, from another seed, found a lower form, by over 0.02 J/m², in 0 of 40 bare films that keep their phase. The largest gain was 0.00 J/m², or 0% of their mean surface energy.", "The records give the forms so found, but a film with no such start may have missed as much.", "In PBEsol, Quantum ESPRESSO's energies for each area differ from VASP's by 1.1% on average, in 82 of our bare films.", "On average over the 11 of our bare Ga2O3 films that had both, one-shot HSE06 differs from self-consistent HSE06 by 0.3% in the energy for each area, +0.09 eV (+1.2%) in the ionisation energy and +0.02 eV (+0.5%) in the gap."], "doubts": ["It was cut through a plane of cations, which left at least one face grooved or stepped, with its outer plane only partly filled. Its layers here are equal groups of cations in order of their heights as cut, and one may span two planes.", "Some of these results are doubtful; see the notes after them."], "thickness_at_the_crystal's_density_nm": 0.43, "r²SCAN+rVV10_phase": "Of the 16 bonds that its middle has as cut, it has broken 9, and it has made 1 new. As vectors they lie 1.82 Å from the crystal's. The coordination there is 4.2. So it has left its phase, as it was cut.", "energies": {"about": "The film's energy over that of its crystal, for the area of its two faces, so it's their mean.", "excess_energy_J_per_m2": {"r²SCAN+rVV10": 1.507, "r²SCAN": 1.247, "PBEsol": 1.099, "LDA": 1.363, "one-shot HSE06": 1.005, "spread_as_percent_of_the_main_value": 33}, "the_compound's_usual_phase": "β (C2/m)", "the_film's_energy_over_that_phase's_crystal_meV_per_cation": {"r²SCAN+rVV10": 1049.9, "r²SCAN": 898.7, "PBEsol": 791.3, "LDA": 944.7, "one-shot HSE06": 773.5}, "its_own_crystal's_part_of_that_meV_per_cation": {"r²SCAN+rVV10": -1.3, "r²SCAN": 28.6, "PBEsol": 24.7, "LDA": -6.1, "one-shot HSE06": 72.4}}, "r²SCAN+rVV10_stress": {"about": "The film's stress beyond its crystal's, as the mean of its two faces. It's positive where a face would shrink, and x is along the cell's first axis.", "excess_stress_N_per_m": {"xx": -1.76, "yy": 0.93, "xy": 0.71}}, "levels_eV": {"the_top's_vacuum_over_the_bottom's": {"r²SCAN+rVV10": 0.36, "r²SCAN": 0.37, "PBEsol": 0.33, "LDA": 0.33}, "about_the_edges": "Against the vacuum beside each face. The film's own edges are its last filled and first empty levels, wherever in the film they lie.", "the_film's_own_edges": {"r²SCAN+rVV10": {"top": {"ionisation_energy": 7.42, "electron_affinity": 4.88}, "bottom": {"ionisation_energy": 7.05, "electron_affinity": 4.52}, "gap": 2.53}, "one-shot HSE06": {"top": {"ionisation_energy": 8.28, "electron_affinity": 4.58}, "bottom": {"ionisation_energy": 7.91, "electron_affinity": 4.21}, "gap": 3.7}}}, "r²SCAN+rVV10_structure": {"about": "Coordinations are Hoppe's effective ones, with their weighted bond lengths. An anion's charge is Bader's, with its hydrogens'. A face's anions are those down to 1.2 Å under its outer layer of cations.", "space_group_within_0.05_A": "P1", "its_cut_leaves_two_like_faces": true, "the_crystal": {"coordination": 5.7, "bond_A": 1.984, "bader_charge_e": 1.97, "anions": ["6 O on 4 cations at 2.00 Å, -1.32 e"]}, "layers_of_cations_from_the_top": {"coordination": [3.8, 4.2, 4.3], "bond_A": [1.855, 1.896, 1.893], "bader_charge_e": [1.88, 1.91, 1.9]}, "each_face's_anions_and_any_foreign_ones_inside": {"top": ["3 O on 2 cations at 1.79 Å, -1.21 e", "5 O on 3 cations at 1.91 Å, -1.28 e", "1 O on 4 cations at 1.99 Å, -1.34 e"], "bottom": ["1 O on 2 cations at 1.81 Å, -1.19 e", "7 O on 3 cations at 1.91 Å, -1.27 e", "1 O on 4 cations at 1.98 Å, -1.34 e"]}, "cell_A": [[4.991, 0.0, 0.0], [0.0, 13.437, 0.0], [0.0, 0.0, 20.1]], "fractional_positions": {"O": "0.4630 0.2750 0.6523; 0.5330 0.5066 0.6131; 0.4424 0.0619 0.5790; 0.0585 0.8440 0.5738; 0.9525 0.1543 0.5661; 0.0622 0.6093 0.5644; 0.5718 0.7277 0.5417; 0.3160 0.2917 0.5301; 0.7985 0.3717 0.5254; 0.5138 0.9274 0.4885; 0.9803 0.9845 0.4826; 0.6715 0.5537 0.4686; 0.0126 0.7536 0.4550; 0.6551 0.1792 0.4546; 0.0767 0.3084 0.4186; 0.1008 0.5323 0.4025; 0.5865 0.3964 0.3927; 0.6217 0.6306 0.3477", "Ga": "0.2990 0.1864 0.5992; 0.5269 0.3775 0.5946; 0.7032 0.5938 0.5608; 0.2358 0.9579 0.5435; 0.2063 0.7245 0.5410; 0.7045 0.0633 0.5089; 0.7856 0.8415 0.5042; 0.9458 0.2510 0.5008; 0.8961 0.4324 0.4437; 0.4348 0.2903 0.4394; 0.8726 0.6465 0.4121; 0.4556 0.5280 0.3884"}}, "notes_on_the_results": {"doubts": ["This film has left the phase that it was cut from, so its values are those of the lowest form that was found, and its energy for each area isn't that phase's surface energy. "]}, "run_times": ["a crystal's r²SCAN+rVV10 relaxation in VASP, with steps from PET-MAD, 2 runs (10 atoms): 616 to 629 s each on 16 vCPUs (AMD EPYC).", "a search of the faces with the learned potential PET-MAD, 4 runs (30 atoms): 186 to 430 s each on 16 vCPUs (AMD EPYC, Intel Xeon).", "a film's r²SCAN+rVV10 relaxation in VASP, with steps from PET-MAD, 23 runs (30 atoms): 737 to 2,315 s each on 16 vCPUs (AMD EPYC, Intel Xeon).", "relaxations with the learned potential PET-MAD, 2 runs (30 atoms): 72 to 91 s each on 8 vCPUs (AMD EPYC, Intel Xeon).", "a film's single points in VASP, in r²SCAN+rVV10, r²SCAN, PBEsol and the LDA, with Bader's charges by critic2 (30 atoms): 679 s on 16 vCPUs (Intel Xeon).", "a film's one-shot HSE06 single point in VASP, after one in r²SCAN+rVV10 (30 atoms): 771 s on 16 vCPUs (Intel Xeon).", "a crystal's single points in VASP, in r²SCAN+rVV10, r²SCAN, PBEsol and the LDA, with Bader's charges by critic2 (10 atoms): 766 s on 8 vCPUs (Intel Xeon).", "a crystal's one-shot HSE06 single point in VASP, after one in r²SCAN+rVV10, 3 runs (10 atoms): 357 to 2,073 s each on 16 vCPUs (AMD EPYC, Intel Xeon).", "a crystal's single points in VASP, in r²SCAN+rVV10, r²SCAN, PBEsol and the LDA, with Bader's charges by critic2, 2 runs (10 atoms): 281 to 400 s each on 16 vCPUs (AMD EPYC, Intel Xeon)."]}